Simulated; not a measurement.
{"formula": "NaAsS2", "space_group": "P2_1/c", "property": "the gap in a hybrid made for molecules, with unscreened exchange at long range", "method": {"name": "a long-range corrected hybrid, starting from the crystal as relaxed in r²SCAN", "program": "dft", "settings": {"hybrid": "CAM-B3LYP"}, "run_in": "CAM-B3LYP", "as_run": ["The DFT code calculated the crystal as relaxed in r²SCAN, with no atom moved, in CAM-B3LYP, which has 19% exact exchange at short range and 65% at long range, with parameters fitted to molecules."], "in_general": "CAM-B3LYP (Yanai et al., 2004) and LC-ωPBE (Vydrov and Scuseria, 2006) lack a crystal's screening. Spin–orbit coupling and zero-point motion are left out. Allowing for those, in our tests CAM-B3LYP's gaps were 1 to 3 eV too wide in semiconductors and main-group oxides, and LC-ωPBE's 4 to 5, reaching 5 and 7 with partly filled d shells. CAM-B3LYP was within about 1 eV in alkali halides and alkaline-earth fluorides. The DFT code gives the levels and the moments. Our own scripts find the band edges, taking levels between the k-mesh's points from a like hybrid of shorter range."}, "notes": ["The DFT code calculated the crystal as relaxed in r²SCAN, with no atom moved, in CAM-B3LYP, which has 19% exact exchange at short range and 65% at long range, with parameters fitted to molecules."], "values": {"band_gap_by_CAM-B3LYP_in_eV": 4.64}, "structure": {"cell": {"a": 5.855, "b": 11.526, "c": 5.608, "beta": 90.65}, "sites": [["Na", "4e", -0.0013, 0.1248, 0.2631], ["As", "4e", 0.4423, 0.1444, 0.7499], ["S", "4e", 0.0725, 0.1258, 0.7644], ["S", "4e", 0.4942, 0.6606, 0.1605]], "relaxed_in": "r²SCAN", "starting_structure": "a measured one from the Crystallography Open Database"}, "notes_on_the_results": {"notes": ["Band gap (CAM-B3LYP): 4.64 eV, direct, at the zone-boundary point k = (0.5, 0, 0). r²SCAN's own gap is 1.55 eV, and direct. Here k is in the reciprocal axes of the conventional cell."]}, "run_times": {"this_calculation": ["CAM-B3LYP single point (16 atoms, 24 k-points): 70 s on 16 vCPUs (Intel Xeon).", "The DFT code, double-range-separated hybrid single point with band energies (16 atoms, 24 k-points, bands at 5 k-points): 97 s on 16 vCPUs (AMD EPYC).", "Together these used 45 vCPU-minutes."]}}